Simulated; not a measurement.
{"formula": "Ba2BiTaS6", "space_group": "C2/m", "property": "large polarons", "method": {"name": "r²SCAN+rVV10, by Fröhlich's model and Feynman's solution of it, from the band masses, the Born charges and the vibrations at Γ, with the response to a field in r²SCAN", "program": "dft", "known_error": "In our tests on six simple semiconductors and halides, the electrons' coupling lay within 20% of the value that follows from measurements in five (listed by Devreese, arXiv:cond-mat/0004497) and was half of it in CuCl (whose measured phonon we took from memory), and holes, edges of d or f bands and compounds of Pb, Bi or Po weren't tested."}, "notes": ["Spin–orbit coupling is left out. Where an edge is made of the levels of Bi or Ta, other than s levels, it can change that carrier's mass severalfold, and the other values change with the mass.", "Masses are in electron masses, at the polar phonons' energy from each band edge, and α is the Fröhlich coupling. The model leaves out short-range forces, which can trap a carrier whatever its α.", "Here k is in the reciprocal vectors of the cell that is given.", "The remaining notes are on the crystal's structure and ground state.", "Without spin–orbit coupling, the gap in r²SCAN+rVV10 of a compound of Pb, Bi or Po can be far wider than the real one, as it is in PbTe and Bi₂Te₃.", "With spin–orbit coupling a gap in r²SCAN+rVV10 is usually too narrow, so it needn't be nearer the real one than the gap without."], "caution": "Some of these results are doubtful; see the notes after them.", "values": {"electron_frohlich_coupling": null, "electron_polaron_binding_meV": null, "electron_polaron_mass_m_e": null, "hole_frohlich_coupling": null, "hole_polaron_binding_meV": null, "hole_polaron_mass_m_e": null, "mean_longitudinal_polar_phonon_meV": null}, "structure": {"cell": {"a": 12.243, "b": 7.054, "c": 7.321, "beta": 125.02}, "sites": [["Ba", "4i", 0.2472, 0, 0.7376], ["Bi", "2a", 0, 0, 0], ["Ta", "2d", 0, 0.5, 0.5], ["S", "4i", 0.2672, 0, 0.1805], ["S", "8j", 0.0498, 0.2592, 0.3184]], "relaxed_in": "r²SCAN+rVV10", "starting_structure": "a calculated one from the Open Quantum Materials Database"}, "ground_state": {"method": "r²SCAN+rVV10", "program": "dft", "energy_above_hull_meV_per_atom": 82, "magnetic_order": "none"}, "notes_on_the_results": {"notes": ["A vibration at Γ is imaginary, at 63i cm⁻¹, so the crystal would distort. That vibration's kinetic energy is 68% S, 21% Bi and 11% Ta.", "ε∞ is 10.51. What follows is for the undistorted crystal, and leaves out any vibration that stays imaginary with the long wave's own field. By the others, 1/ε∞ − 1/ε₀, as a mean over directions, is 0.107, which is over 1/ε∞, as it can be only in an unstable crystal. The longitudinal polar modes that screen most lie between 8 and 44 meV. One mean stands for them only roughly. Of all this, only ε∞ counts as a value.", "Electrons, at the zone-boundary point k = (0, 0, 0.5): the conductivity mass is 0.21, and α uses ⟨√m⟩² = 0.26. Summed over the polar modes, α is 1.27, and with a mean phonon of 28 meV the length √(ħ/2mω) is 23.0 Å. The polaron is bound by 35.8 meV, and its mass is 0.28. With the band's anisotropy, the coupling is taken to add to the polaron's mass as α = 1.62 would in a round band. By direction and band, the masses run from about 0.094 to 0.67 or more, so one mass stands for them only roughly. Another valley at the zone-boundary point k = (1, 0, −0.5), 0.05 eV further from the gap, is left out. None of these numbers for the electrons counts as a value, since the crystal would distort.", "Holes, at a point near k = (0.36, 0.29, −0.09): the conductivity mass is 0.65, and α uses ⟨√m⟩² = 0.81. Summed over the polar modes, α is 2.24, and with a mean phonon of 28 meV the length √(ħ/2mω) is 13.0 Å. The polaron is bound by 64.0 meV, and its mass is 1.2. With the band's anisotropy, the coupling is taken to add to the polaron's mass as α = 2.88 would in a round band. By direction and band, the masses run from about 0.29 to 2.3 or more, so one mass stands for them only roughly. None of these numbers for the holes counts as a value, since the crystal would distort, and since in r²SCAN+rVV10 another valley at the zone-boundary point k = (0.5, 0.5, −0.5), or a flat stretch of the band, lies within 0.05 eV of their edge, and the model leaves that out.", "With so narrow a calculated gap, ε∞ and a light band's mass can be far off, and the polarons' values with them."]}, "run_times": {"this_property": ["r²SCAN+rVV10 finite-difference Γ-point phonons with their ground state (10 atoms, 108 k-points): 1.7 min on 16 vCPUs (Intel Xeon).", "r²SCAN DFPT permittivity and Born charges with their ground state (10 atoms, 108 k-points, 7×7×7 k-mesh for the density and further k-points of its own for the field's response): 3.8 min on 16 vCPUs (Intel Xeon).", "r²SCAN+rVV10 single point with band energies, 2 runs (10 atoms, 48 k-points): 5 s (bands at 105 k-points) and 16 s (bands at 393 k-points) on 16 vCPUs.", "r²SCAN+rVV10 single point with band energies, 7 runs (10 atoms, 48 k-points): from 9 s (bands at 1 k-point) to 25 s (bands at 22 k-points) on 4 vCPUs (Intel Xeon), summing to 2.0 min.", "Together these used 1.7 vCPU-hours."]}}